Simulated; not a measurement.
{"formula": "CoTa2O6", "space_group": "P4_2/mnm", "property": "formation and cohesive energy", "units": {"formation energy": "eV per atom", "cohesive energy": "eV per atom"}, "notes": ["The measured volume is a single paper's, mostly at room temperature, and other papers' can differ from it by 1 or 2%.", "These energies are for 0 K, without zero-point motion, and without spin–orbit coupling unless their method names it.", "The starting structure is a measured one from the Crystallography Open Database, with 18 atoms in the primitive cell.", "The ground states with a U are in r²SCAN+U (U = 2.3 eV on Co) and PBE+U (U = 3.32 eV on Co).", "Each ground state has the lowest of a few collinear magnetic orders, which needn't be the real crystal's.", "A method without structure_from relaxed the crystal itself. Its time sums all of its runs on this crystal, with any search of magnetic orders. A method with structure_from starts from that ground state, whose runs its time leaves out, and so does one with relaxed_again_from, which then relaxes the crystal by its own method. Runs on elements and free atoms, which many crystals share, are mostly left out too. Machines differ, so like runs' times can differ severalfold. K-points are counted before symmetry."], "calculated": {"the local density approximation": [{"method": "LDA", "program": "dft", "notes": ["The ground state's runs didn't search the filling of the open d or f shell, so a state of lower energy, perhaps with a gap, may have been missed.", "Its PAW files were made for PBE, and in tests two programs' LDA formation energies typically differed by 0.01 eV per atom, and by 0.02 in oxides."], "values": {"formation energy": -2.634}, "volume_above_measured_percent": -4.4, "magnetic_order": "ferromagnetic", "vCPU_hours": 1.7, "longest_run": "LDA single point (36 atoms, 224 k-points, spin-polarised): 1.9 min on 16 vCPUs (Intel Xeon)"}], "GGAs": [{"method": "BLYP", "program": "dft", "values": {"formation energy": -2.53}, "volume_above_measured_percent": 5.3, "magnetic_order": "antiferromagnetic", "vCPU_hours": 1.1, "longest_run": "BLYP single point with band energies (36 atoms, 96 k-points, bands at 91 k-points, spin-polarised): 92 s on 16 vCPUs (AMD EPYC)"}, {"method": "PBE", "program": "dft", "values": {"formation energy": -2.36}, "volume_above_measured_percent": 2.3, "magnetic_order": "antiferromagnetic", "vCPU_hours": 0.91, "longest_run": "PBE single point with band energies (36 atoms, 96 k-points, bands at 62 k-points, spin-polarised): 90 s on 16 vCPUs (Intel Xeon)"}, {"method": "PBEsol", "program": "dft", "values": {"formation energy": -2.398}, "volume_above_measured_percent": -1.3, "magnetic_order": "antiferromagnetic", "vCPU_hours": 1.4, "longest_run": "PBEsol single point with band energies (36 atoms, 96 k-points, bands at 61 k-points, spin-polarised): 1.9 min on 16 vCPUs (Intel Xeon)"}, {"method": "revPBE", "program": "dft", "values": {"formation energy": -2.221}, "volume_above_measured_percent": 4.2, "magnetic_order": "antiferromagnetic", "vCPU_hours": 1.2, "longest_run": "revPBE single point with band energies (36 atoms, 96 k-points, bands at 91 k-points, spin-polarised): 2.2 min on 16 vCPUs (AMD EPYC)"}, {"method": "RPBE", "program": "dft", "values": {"formation energy": -2.217}, "volume_above_measured_percent": 5.0, "magnetic_order": "antiferromagnetic", "vCPU_hours": 1.1, "longest_run": "RPBE single point with band energies (36 atoms, 96 k-points, bands at 91 k-points, spin-polarised): 77 s on 16 vCPUs (AMD EPYC)"}], "GGAs with dispersion forces": [{"method": "PBE+D3", "program": "dft", "caution": "Some of these results are doubtful; see the notes after them.", "values": {"formation energy": -2.377}, "volume_above_measured_percent": 1.7, "magnetic_order": "antiferromagnetic", "vCPU_hours": 1.2, "longest_run": "PBE+D3 single point with band energies (36 atoms, 96 k-points, bands at 62 k-points, spin-polarised): 1.9 min on 16 vCPUs (AMD EPYC)", "notes_on_the_results": {"notes": ["D3's coefficients change steeply with this crystal's size, which may have given it a false cell, energy, modulus or magnetic order."]}}, {"method": "revPBE+D3", "program": "dft", "caution": "Some of these results are doubtful; see the notes after them.", "values": {"formation energy": -2.269}, "volume_above_measured_percent": 1.8, "magnetic_order": "antiferromagnetic", "vCPU_hours": 0.79, "longest_run": "revPBE+D3 single point with band energies (36 atoms, 96 k-points, bands at 62 k-points, spin-polarised): 58 s on 16 vCPUs (AMD EPYC)", "notes_on_the_results": {"notes": ["D3's coefficients change steeply with this crystal's size, which may have given it a false cell, energy, modulus or magnetic order."]}}], "meta-GGAs": [{"method": "r²SCAN", "program": "dft", "values": {"formation energy": -2.694, "cohesive energy": 6.88}, "volume_above_measured_percent": -0.1, "magnetic_order": "antiferromagnetic", "vCPU_hours": 1.5, "longest_run": "r²SCAN single point with band energies (36 atoms, 96 k-points, bands at 55 k-points, spin-polarised): 91 s on 16 vCPUs (AMD EPYC)", "notes_on_the_results": {"notes": ["Its formation energy is from ferromagnetic fcc Co (space group Fm-3m, lower in r²SCAN than its usual form), bcc Ta (space group Im-3m) and O₂ molecules."]}}, {"method": "r²SCAN+D3", "program": "dft", "values": {"formation energy": -2.703}, "volume_above_measured_percent": 0.4, "magnetic_order": "antiferromagnetic", "vCPU_hours": 1.3, "longest_run": "r²SCAN+D3 single point with band energies (36 atoms, 96 k-points, bands at 55 k-points, spin-polarised): 92 s on 16 vCPUs (Intel Xeon)"}, {"method": "r²SCAN+D4", "program": "dft", "values": {"formation energy": -2.731}, "volume_above_measured_percent": -0.6, "magnetic_order": "antiferromagnetic", "vCPU_hours": 1.6, "longest_run": "r²SCAN+D4 single point with band energies (36 atoms, 96 k-points, bands at 55 k-points, spin-polarised): 80 s on 16 vCPUs (AMD EPYC)"}, {"method": "r²SCAN+rVV10", "program": "dft", "values": {"formation energy": -2.735, "cohesive energy": 7.04}, "volume_above_measured_percent": -0.9, "magnetic_order": "antiferromagnetic", "vCPU_hours": 2.0, "longest_run": "r²SCAN+rVV10 single point with band energies (36 atoms, 96 k-points, bands at 55 k-points, spin-polarised): 3.7 min on 16 vCPUs (AMD EPYC)", "notes_on_the_results": {"notes": ["Its formation energy is from ferromagnetic fcc Co (space group Fm-3m, lower in r²SCAN+rVV10 than its usual form), bcc Ta (space group Im-3m) and O₂ molecules."]}}, {"method": "r²SCAN+rVV10, corrected for spin–orbit coupling", "program": "dft", "structure_from": "r²SCAN+rVV10", "spin_orbit_shift_from": {"formation energy": "r²SCAN+rVV10+SOC"}, "values": {"formation energy": -2.732}, "vCPU_hours": 1.1, "longest_run": "r²SCAN+rVV10+SOC single point with band energies (36 atoms, 24 k-points, bands at 15 k-points): 4.2 min on 16 vCPUs (AMD EPYC)", "notes_on_the_results": {"notes": ["Its formation energy is from ferromagnetic fcc Co (space group Fm-3m, lower in r²SCAN+rVV10 than its usual form), bcc Ta (space group Im-3m) and O₂ molecules."]}}, {"method": "r²SCAN, corrected for spin–orbit coupling", "program": "dft", "structure_from": "r²SCAN", "spin_orbit_shift_from": {"formation energy": "r²SCAN+SOC"}, "values": {"formation energy": -2.691}, "vCPU_hours": 1.2, "longest_run": "r²SCAN+SOC single point with band energies (36 atoms, 24 k-points, bands at 15 k-points): 4.6 min on 16 vCPUs (AMD EPYC)", "notes_on_the_results": {"notes": ["Its formation energy is from ferromagnetic fcc Co (space group Fm-3m, lower in r²SCAN than its usual form), bcc Ta (space group Im-3m) and O₂ molecules."]}}], "functionals with a Hubbard U": [{"method": "PBE+U", "program": "dft", "is_fitted_to_such_measurements": true, "notes": ["The reference energies of O₂, F₂, Cl₂ and each metal with a U, and most values of U, were fitted to measured formation enthalpies, which may have included this crystal's."], "values": {"formation energy": -2.797}, "volume_above_measured_percent": 3.3, "magnetic_order": "antiferromagnetic", "vCPU_hours": 1.7, "longest_run": "PBE+U single point with band energies (36 atoms, 96 k-points, bands at 54 k-points, spin-polarised): 3.3 min on 16 vCPUs (AMD EPYC)"}, {"method": "r²SCAN+U", "program": "dft", "is_fitted_to_such_measurements": true, "notes": ["The reference energies of O₂, F₂, Cl₂ and each metal with a U, and most values of U, were fitted to measured formation enthalpies, which may have included this crystal's."], "values": {"formation energy": -2.815}, "volume_above_measured_percent": 0.5, "magnetic_order": "antiferromagnetic", "vCPU_hours": 1.3, "longest_run": "r²SCAN+U single point with band energies (36 atoms, 96 k-points, bands at 55 k-points, spin-polarised): 92 s on 16 vCPUs (Intel Xeon)"}, {"method": "r²SCAN+U, corrected for spin–orbit coupling", "program": "dft", "structure_from": "r²SCAN+U", "spin_orbit_shift_from": {"formation energy": "r²SCAN+U+SOC"}, "is_fitted_to_such_measurements": true, "notes": ["The reference energies of O₂, F₂, Cl₂ and each metal with a U, and most values of U, were fitted to measured formation enthalpies, which may have included this crystal's."], "values": {"formation energy": -2.811}, "vCPU_hours": 1.1, "longest_run": "r²SCAN+U+SOC single point with band energies (36 atoms, 24 k-points, bands at 14 k-points): 4.2 min on 16 vCPUs (AMD EPYC)"}], "hybrid functionals": [{"method": "B3LYP", "program": "dft", "values": {"formation energy": -2.814}, "volume_above_measured_percent": 2.7, "magnetic_order": "antiferromagnetic", "vCPU_hours": 6.9, "longest_run": "B3LYP single point (36 atoms, 16 k-points, spin-polarised): 6.2 min on 16 vCPUs (AMD EPYC)"}, {"method": "HSE06", "program": "dft", "values": {"formation energy": -2.662}, "volume_above_measured_percent": 0.2, "magnetic_order": "antiferromagnetic", "vCPU_hours": 7.4, "longest_run": "HSE06 single point (36 atoms, 16 k-points, spin-polarised): 7.1 min on 16 vCPUs (AMD EPYC)"}, {"method": "HSE06+D3", "program": "dft", "caution": "Some of these results are doubtful; see the notes after them.", "values": {"formation energy": -2.63}, "volume_above_measured_percent": -1.5, "magnetic_order": "antiferromagnetic", "vCPU_hours": 6.9, "longest_run": "HSE06+D3 single point (36 atoms, 16 k-points, spin-polarised): 7.2 min on 16 vCPUs (AMD EPYC)", "notes_on_the_results": {"notes": ["D3's coefficients change steeply with this crystal's size, which may have given it a false cell, energy, modulus or magnetic order."]}}, {"method": "HSEsol", "program": "dft", "values": {"formation energy": -2.708}, "volume_above_measured_percent": -2.0, "magnetic_order": "antiferromagnetic", "vCPU_hours": 24, "longest_run": "HSEsol relaxation (36 atoms, 16 k-points, spin-polarised, 5 steps): 30 min on 16 vCPUs (Intel Xeon)"}, {"method": "PBE0", "program": "dft", "values": {"formation energy": -2.682}, "volume_above_measured_percent": 0.2, "magnetic_order": "antiferromagnetic", "vCPU_hours": 9.7, "longest_run": "PBE0 single point (36 atoms, 16 k-points, spin-polarised): 14 min on 16 vCPUs (Intel Xeon)"}, {"method": "r²SCAN0", "program": "dft", "values": {"formation energy": -2.899}, "volume_above_measured_percent": -1.1, "magnetic_order": "antiferromagnetic", "vCPU_hours": 8.7, "longest_run": "r²SCAN0 single point (36 atoms, 16 k-points, spin-polarised): 11 min on 16 vCPUs (Intel Xeon)", "notes_on_the_results": {"notes": ["Its formation energy is from hcp Co (space group P6_3/mmc, antiferromagnetic in the lowest state that our search found in r²SCAN0, unlike the real metal), bcc Ta (space group Im-3m) and O₂ molecules."]}}, {"method": "r²SCANh", "program": "dft", "values": {"formation energy": -2.778}, "volume_above_measured_percent": -0.5, "magnetic_order": "antiferromagnetic", "vCPU_hours": 6.5, "longest_run": "r²SCANh single point (36 atoms, 16 k-points, spin-polarised): 8.2 min on 16 vCPUs (AMD EPYC)"}, {"method": "HSE06, corrected for spin–orbit coupling", "program": "dft", "structure_from": "HSE06", "spin_orbit_shift_from": {"formation energy": "r²SCAN+SOC"}, "values": {"formation energy": -2.659}, "vCPU_hours": 1.4, "longest_run": "r²SCAN+SOC single point with band energies (36 atoms, 24 k-points, bands at 14 k-points): 5.2 min on 16 vCPUs (AMD EPYC)"}]}}